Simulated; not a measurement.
{"formula": "InZrSe2", "space_group": "P-3m1", "property": "orbital make-up of the electronic states", "method": {"name": "r²SCAN+rVV10, with Löwdin's projections of the states", "program": "our DFT code", "known_error": "In our tests on 61 crystals, our DFT code and VASP agreed within 0.05 eV on a centre and 1 point on a share nine times in ten, but another choice of orbitals often changes a share by 10 to 60% of itself, and typically moves a centre by 0.1 eV, or by 0.3 for an early metal's d and 0.7 for a metal's p."}, "notes": ["Our DFT code projects the states on free atoms' orbitals, made orthogonal by Löwdin's method, and our own script averages over energy, so counts and shares are approximate.", "A shell's centre is the mean energy of the middle 80% of its filled states, over all its element's atoms, and its marks are the means around their 10% and 90% points. Its count includes its share of the bonds, so a formally empty shell has one too.", "Energies are from the Fermi level, and states are counted down to −17 eV. A shell may have gaps between its marks, so its centre is a mean and needn't be a level. Weight in a distant band can pull a mark far out, and the centre too.", "Densities of states are of both spins, and are converged to about 5%, except beside narrow peaks and in dips. Those at the Fermi level are averaged over about 0.1 eV, so beside a steep edge they take in its tail.", "The rest of the states lies in shells that aren't named, such as most elements' outer s, or in no orbital, as between the atoms. Most metals' empty p shells aren't projected on, so their neighbours' counts and shares take in part of that weight.", "These states are calculated without spin–orbit coupling, which would split In 5p and Se 4p."], "structure": {"cell": {"a": 3.721, "c": 8.333}, "sites": [["In", "1a", 0, 0, 0], ["Zr", "1b", 0, 0, 0.5], ["Se", "2d", "1/3", "2/3", 0.3026]], "relaxed_in": "r²SCAN+rVV10", "starting_structure": "a calculated one from the Alexandria database"}, "values": {"filled_shells": {"In 5s": {"electrons_per_atom": 1.7, "centre_eV": -4.25, "lower_mark_eV": -6.9, "upper_mark_eV": -2.1}, "In 5p": {"electrons_per_atom": 1.2, "centre_eV": null, "lower_mark_eV": null, "upper_mark_eV": -0.4}, "Zr 4d": {"electrons_per_atom": 2.9, "centre_eV": null, "lower_mark_eV": null, "upper_mark_eV": -0.4}, "Se 4p": {"electrons_per_atom": 4.5, "centre_eV": -3.87, "lower_mark_eV": -5.7, "upper_mark_eV": -2.2}}, "states_at_the_fermi_level_per_eV_per_atom": 0.37, "mean_states_per_eV_per_atom_in_ranges_from_the_fermi_level": {"−1.5 to 0 eV": 0.19, "−0.3 to 0 eV": 0.34, "0 to 0.3 eV": 0.42, "0 to 1.5 eV": 0.58}, "shares_at_the_fermi_level_percent": {"Zr 4d": 55, "In 5p": 25, "Se 4p": 11, "In 5s": 4, "the rest": 5}, "states_at_the_fermi_level_per_eV_per_atom_of_its_element": {"In 5s": 0.06, "In 5p": 0.37, "Zr 4d": 0.82, "Se 4p": 0.08}}, "ground_state": {"method": "r²SCAN+rVV10", "program": "our DFT code", "energy_above_hull_meV_per_atom": 45, "magnetic_order": "none"}, "notes_on_the_results": {"notes": ["Part of In 5p lies far down, among the s bands, which pull its lower mark down to −12.5 eV, and can pull its centre too, which comes out at −4.68 eV, so neither is given as a value.", "Part of Zr 4d lies far down, among the s bands, which pull its lower mark down to −9.4 eV, and can pull its centre too, which comes out at −3.53 eV, so neither is given as a value.", "Within 1.5 eV of the Fermi level the density of states, per eV and atom and averaged over about 0.1 eV, is highest (0.77) at +0.90 eV. Within 1.5 eV of the Fermi level it is lowest (0.078) at −1.15 eV."]}, "run_times": {"this_property": ["Our DFT code, r²SCAN+rVV10 single point with density of states (4 atoms, 605 k-points, 3,200-point k-mesh for the density of states): 9 s on 16 vCPUs (AMD EPYC)."]}}